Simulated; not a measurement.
{"formula": "SrZnSbF", "space_group": "P4/nmm", "property": "lattice thermal conductivity", "of": {"temperature_K": 600}, "method": {"name": "the phonons' Boltzmann equation with three-phonon, four-phonon and isotope scattering, and wave-like tunnelling between branches, on forces from r²SCAN", "program": "The DFT code, phono3py 4.13 and FourPhonon 1.3, with our own scripts for the force constants", "known_error": "In our tests near 300 K, some in PBEsol, crystals that were too anharmonic for this method or had imaginary modes came out at 0.3 to 4 times the measured value."}, "notes": ["The crystal is taken as perfectly ordered, and any mixing of its elements on one kind of site, as in a solid solution, would usually lower the conductivity, and greatly if their masses differ widely.", "Wavevectors q are in the reciprocal axes of the conventional cell.", "The values leave out spin–orbit coupling.", "The remaining notes are on the crystal's structure and ground state.", "With spin–orbit coupling a gap in r²SCAN is usually too narrow, so it needn't be nearer the real one than the gap without."], "caution": "Some of these results are doubtful; see the notes after them.", "values": {"conductivity_W_per_m_K": null}, "structure": {"origin_choice": 2, "cell": {"a": 4.296, "c": 9.467}, "sites": [["Sr", "2c", 0.25, 0.25, 0.3619], ["Zn", "2a", 0.75, 0.25, 0], ["Sb", "2c", 0.25, 0.25, 0.8227], ["F", "2b", 0.75, 0.25, 0.5]], "relaxed_in": "r²SCAN", "starting_structure": "a calculated one from the Materials Project"}, "ground_state": {"method": "r²SCAN", "program": "dft", "energy_above_hull_meV_per_atom": 0, "magnetic_order": "none"}, "notes_on_the_results": {"notes": ["The conductivity isn't settled, since in displacements as large as thermal motion's at 600 K the cubic forces are 34.9% of the harmonic ones, and we trust force constants of the lattice at rest only up to 30%. Its phonons' widths are on average 7.4% of their frequencies. The fitted force constants give no imaginary phonon.", "The solution itself came to 1.21 W/(m K), as a mean over directions. That and the figures below may be far off, and count as no values. In our tests, crystals that were too anharmonic mostly came out at 0.4 to 0.9 times their measured conductivities, but CuI at 4 times. The force constants were fitted to the forces in 90 randomly displaced supercells, without the long-range forces of Born charges, for which the crystal's gap in r²SCAN is too narrow.", "By direction, the solution came to 1.50 W/(m K) in the plane of a and b, and 0.64 along c.", "The heat capacity is 1.87 MJ/(m³ K). In displacements as large as classical thermal motion's, the cubic forces are 35% of the harmonic ones. The strongest bonds set that figure, which says little of a loosely held atom. Over all the modes, most of which carry little heat, the phonons' widths are on average 7.4% of their frequencies. Four-phonon collisions make 21% of the scattering of those that carry the heat.", "Half of the heat is carried by phonons below 44 cm⁻¹, and nine tenths below 102, in a spectrum that reaches 290. Half is carried by free paths of over 5.5 nm, in modes that hold 2.2% of the heat capacity. Half is carried by phonons that are faster than 1.8 km/s, and half by those that live longer than 2.7 ps. These medians follow whichever modes still carry the heat, so more scattering can raise them. Those figures are of the mean over directions. In the worst one, half of the heat is carried by modes that hold 0.63% of the heat capacity, and the carriers' velocities have a median component that way of 1.3 km/s, and their lifetimes a median of 3.5 ps. In the best, those are 1.2%, 1.6 km/s and 2.6 ps.", "By frequency, in steps of 20 cm⁻¹ from zero, the shares of the heat are 11, 36, 21, 14, 8, 2, 1, 2 and 1%, with 5% above 180. By branch, counted from the lowest at each wavevector, the first 6 carry 16, 22, 26, 9, 8 and 3%, and the other 18 together 15%.", "These are the 8 modes with the largest shares of the heat on this mesh of 1,183 wavevectors, each with its number of equivalent wavevectors, its frequency, speed and lifetime, and their joint share: branch 3 at q = (1/13, 0, 0), ×4, 26 cm⁻¹, 4.3 km/s, 23 ps, 6.5%; branch 3 at q = (1/13, 0, 1/7), ×8, 30 cm⁻¹, 4.2 km/s, 8.0 ps, 3.5%; branch 3 at q = (0, 0, 1/7), ×2, 15 cm⁻¹, 2.9 km/s, 55 ps, 2.8%; branch 2 at q = (1/13, 1/13, 1/7), ×8, 24 cm⁻¹, 2.6 km/s, 14 ps, 2.2%; branch 3 at q = (1/13, 1/13, 0), ×4, 31 cm⁻¹, 3.5 km/s, 12 ps, 1.9%; branch 2 at q = (1/13, 1/13, 0), ×4, 23 cm⁻¹, 2.6 km/s, 19 ps, 1.6%; branch 2 at q = (1/13, 0, 0), ×4, 11 cm⁻¹, 2.2 km/s, 19 ps, 1.4%; branch 2 at q = (2/13, 1/13, 1/7), ×16, 31 cm⁻¹, 2.7 km/s, 5.3 ps, 1.4%. The modes nearest Γ also stand for the longer waves that the mesh misses, so their shares, and those of the lowest frequencies, depend on the mesh. The four-phonon rates are sampled at random, so the lifetime and share of a mode that is scattered mostly that way can be far off.", "It would be 26% higher without four-phonon scattering, the same with one isotope of each element, and 2% lower by relaxation times, which treat every collision as resisting the flow. Tunnelling between modes gives 14% of it, or 0.17 W/(m K), which is left out of the shares of the heat above. Our own correction for the longest sound waves, which phono3py's mesh samples poorly, gives 9% of the conductivity. In grains of 100 nm, whose walls scatter every phonon, it is 1.06 W/(m K), or 88% as much. Of the heat in those grains, tunnelling aside, half is carried below 50 cm⁻¹ and nine tenths below 117, and the lowest three branches carry 58%. With the bulk crystal's tunnelling, the conductivity within such a grain is 1.31 W/(m K) along a, 1.31 along b and 0.55 along c. Tunnelling isn't calculated again for the mean values without four-phonon scattering, with one isotope of each element and in grains, but is held at 0.17 W/(m K).", "By the fitted force constants, the lowest optical mode at Γ is 40 cm⁻¹, moving the atoms mostly perpendicular to c, with 69% of its kinetic energy on Sb and 26% on Zn; and the lowest mode of the waves that double the cell, at Z, is 13 cm⁻¹, moving the atoms mostly perpendicular to c, with 44% of its kinetic energy on Sb, 37% on Sr and 12% on Zn. Under 40 cm⁻¹ the fit can be off by tens of cm⁻¹, and can hide a weak instability.", "At 600 K its phonons are strongly damped. Heat then also shifts their frequencies, which is left out, and can change the value by a third or more.", "A separate calculation of its harmonic spectrum, by frozen waves, found no imaginary mode at its own wavevectors.", "The remaining notes are on the crystal's structure and ground state.", "In r²SCAN, a gap as narrow as this crystal's is often half the real one, or less."]}, "run_times": {"this_property": ["Drawing of randomly displaced supercells: 1 s on 4 vCPUs (Intel Xeon).", "r²SCAN single point, 94 runs: from 11 s (24 atoms, 36 k-points) to 65 s (40 atoms, 4×4×4 k-mesh) on 16 vCPUs (AMD EPYC), summing to 41 min.", "phono3py and FourPhonon, phonon Boltzmann transport with three-phonon scattering and randomly sampled four-phonon processes, after a fit of force constants to given forces (8 atoms, 1,183 three-phonon q-points): 2.1 min on 16 vCPUs (Intel Xeon).", "Together these used 11 vCPU-hours."]}}